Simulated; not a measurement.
{"step": "Si2H6* → SiH3SiH2* + H*", "covered_by": "CH2CHCH2*, 6 in the cell, or 5.2 a nm²", "face": "NiSi₂(111)", "about": "Part of a network of reactions for the thermal atomic layer deposition of NiSi2 on itself. The slab was cut from the crystal at rev-vdW-DF2's lattice (a = 5.437 Å), and is 10.9 Å thick, with its lowest 50% of atoms held and Si outermost. In rev-vdW-DF2 it had the lowest surface energy of 18 endings of 9 low-index faces that aren't polar, each in its smallest cell, at chemical potentials midway between those of the film's equilibria with its two neighbouring solids. In rev-vdW-DF2's tests of this slab with Cl, CO and an adatom, a finer k-mesh than the energies' moved an energy of adsorption by up to 0.02 eV (2.5%), a wider cell (where the site was the same) by 0.009 eV (1.1%), and more held layers by 0.01 eV (1.2%), where the percentages are of those energies' mean size.", "method": "Plane-wave PAW DFT in our DFT code. rev-vdW-DF2 made the structures and vibrations, from starts that learned potentials proposed, and r²SCAN+rVV10, optB88-vdW and RPBE are single points on those structures. optB88-vdW is close kin to rev-vdW-DF2, so their agreement shows little. RPBE has no dispersion, so it binds large fragments too weakly, to the slab and to each other. A star marks what is adsorbed. Energies are electronic, with no zero-point energy unless they say so. PET-MAD ran with D3 dispersion. The slab is Ni36Si72, with its lowest 54 atoms held, in a cell of 1.15 nm² by 32.5 Å, with a dipole correction. Its k-mesh is 2×2 shifted for structures and 3×3 shifted for energies, which are extrapolated from a Gaussian smearing of 0.2 eV. Each energy had a search for lower electronic states. rev-vdW-DF2's also tested for a magnet, and the other methods have spin only where it found one. In a bond or a structure the slab's atoms are marked (s) and the layer's (l), and z is from the slab's highest atom under the layer alone. Atoms count as bonded within 1.22 times the sum of their covalent radii plus 0.1 Å, and hollows of different stacking aren't told apart. Wavenumbers are with the slab held still, so by the reduced mass the stretch of a bond to one of its atoms is too low, by up to about half where that atom is much the lighter. The layer is held still too, so the stretch of a heavy atom's bond to one of its light atoms can be several times too low. The layer's copies are spectators, and whatever the equation names is added to them. Every structure has that same count, which stay whole on the slab but are arranged anew, and its energy is taken against the layer alone, as its own search arranged it, which needn't be the lowest way. What is added can squeeze the spectators into the rest of a small cell, which can cost more than on a wide face at this coverage. Only a metal atom that is added, bare or in a complex, may bond to spectators, and not if one of its ligands is their like. Any other bond to one counts as another species, and so as another step. Whether such a layer would form, or last at a process's temperature, isn't tested here. Each reactant and product is at its lowest found, in a cell of its own with the whole layer. But Si2H6* was sought by landing the free molecule, so a lower form may lie behind a barrier. A path may pass through such a form, and the values still count from the given one.", "the_layer_alone_in_rev-vdW-DF2": {"copies_by_their_bonds": {"C to 1 Si": 4, "C to 1 Si (×3)": 2}, "it_rebuilds_the_face": "It moves atoms of the slab by up to about 0.9 Å."}, "search": "The learned potential PET-MAD began 18 scans and 40 guesses with the bonds half made, tried tops in 96 further arrangements of the spectators, and refined the lowest. DFT tried 2 of its lowest paths, and a lower one may exist. Moves between sites, of the spectators too, are taken to be faster than the step.", "known_errors": ["Against 15 barriers of small molecules on Ru, Rh, Ir and NiAl, derived from measurements (three are those of functionals that match molecular beams, one of them RPBE), the mean absolute error was 0.41 eV (46% of the mean size) in rev-vdW-DF2, 0.50 (55%) in r²SCAN+rVV10, 0.35 (39%) in optB88-vdW and 0.16 (18%) in RPBE. On average rev-vdW-DF2 put the 7 from the gas 0.56 eV (77%) too low, the 5 splittings on the surface 0.29 eV (31%) too low and the 3 recombinations 0.28 eV (22%) too high. In rev-vdW-DF2, 29 differences between them of over 0.2 eV (0.87 on average) were 58% off, and 86% had the right sign. So rev-vdW-DF2 missed our pass mark (0.2 eV and 25%, with differences under 50% off and 85% right in sign). RPBE met it. Trends between faces are barely tested. No measured case had a halogen, a precursor or a large ligand, or was on Mo or a silicide.", "That check is of clean faces. Among spectators only two values were checked, water's binding among O on Ru and CO's barrier to burning among O on Rh (with 0.44 of a layer, against the measured 0.5), and the mean absolute error was 0.18 eV (20% of the mean size) in rev-vdW-DF2, 0.33 (37%) in r²SCAN+rVV10, 0.18 (21%) in optB88-vdW and 0.27 (30%) in RPBE. These are too few for a pass.", "A lower arrangement may exist. A fragment that is no step's reactant has seldom had such a start.", "Of 161 random states and tops on covered faces, a search twice as long from another seed found one lower by over 0.1 eV for 29 (18%), by 1.12 eV at most, and only a higher one for 25. It found one for 1 of the 2 that had none.", "In 14 random cases with no spin in the narrower cells, VASP's r²SCAN+rVV10 gave the saddles' heights over their two ends within 0.008 eV of this program's on average (1.0% of their mean size), and 0.04 eV at worst."], "outcome": "The top is a saddle that was converged on DFT's forces, with a negative curvature along its mode. DFT relaxations from its two sides gave the structures before and after it. Those could stop at 0.05 eV/Å, so either may be a shelf and no true minimum.", "top_above_the_reactants_eV": {"covered": {"rev-vdW-DF2": 1.63, "r²SCAN+rVV10": 1.54, "optB88-vdW": 1.68, "RPBE": 2.01, "range": "0.47 eV, 27% of their mean size (0.14 eV without RPBE)"}, "clean": {"rev-vdW-DF2": 0.55, "r²SCAN+rVV10": 0.57, "optB88-vdW": 0.6, "RPBE": 0.67}}, "top_above_the_free_molecule_eV": {"covered": {"rev-vdW-DF2": 1.19, "r²SCAN+rVV10": 1.11, "optB88-vdW": 1.1, "RPBE": 2.24, "range": "1.14 eV, 81% of their mean size (0.09 eV without RPBE)", "signs": "agree"}, "clean": {"rev-vdW-DF2": 0.19, "r²SCAN+rVV10": 0.22, "optB88-vdW": 0.16, "RPBE": 0.87}}, "top_above_the_products_eV": {"covered": {"r²SCAN+rVV10": 1.9, "optB88-vdW": 1.81, "RPBE": 1.63}, "clean": {"rev-vdW-DF2": 1.31, "r²SCAN+rVV10": 1.55, "optB88-vdW": 1.33, "RPBE": 1.36}}, "reaction_energy_eV": {"covered": {"r²SCAN+rVV10": -0.36, "optB88-vdW": -0.13, "RPBE": 0.38, "signs": "differ, but only by RPBE's"}, "clean": {"rev-vdW-DF2": -0.76, "r²SCAN+rVV10": -0.98, "optB88-vdW": -0.74, "RPBE": -0.68}}, "rise_of_the_top_from_the_clean_face_eV": {"rev-vdW-DF2": 1.0, "r²SCAN+rVV10": 0.89, "optB88-vdW": 0.94, "RPBE": 1.37, "range": "0.48 eV, 46% of their mean size (0.11 eV without RPBE)", "signs": "agree"}, "rates": {"about": "By transition-state theory, at kT/h over the highest in free energy of the top and the two sides, with no tunnelling, diffusion or count of equivalent paths. Where two fragments meet, a constant is per site, and is to be multiplied by both coverages. The adsorbate's atoms vibrate harmonically on a rigid slab, with imaginary modes and those under 50 cm⁻¹ raised to that, which understates the entropy of what is loosely bound. They leave out the layer's own vibrations and the entropy of its arrangements.", "°C": [200, 300, 400], "forward": {"rev-vdW-DF2_zero_point_change_to_the_top_eV": -0.09, "rev-vdW-DF2_prefactor_over_the_top_at_300_°C_per_s": "3.7e+12", "log10_rate_constant_per_s": {"rev-vdW-DF2": [-3.9, -1.0, 1.1], "r²SCAN+rVV10": [-2.9, -0.2], "optB88-vdW": [-4.4, -1.4, 0.7], "RPBE": [-7.9, -4.3], "range_without_RPBE": [1.5, 1.2, 1.1]}}, "backward": {"rev-vdW-DF2_zero_point_change_to_the_top_eV": -0.1, "rev-vdW-DF2_prefactor_over_the_top_at_300_°C_per_s": "3.4e+14", "log10_rate_constant_per_s": {"rev-vdW-DF2": [-3.7, -0.4, 1.9], "r²SCAN+rVV10": [-4.8, -1.3, 1.1], "optB88-vdW": [-3.8, -0.5], "RPBE": [-1.9, 1.1, 3.2], "range_without_RPBE": [1.1, 0.9, 0.8]}}, "from_the_gas": {"about": "Of an ideal gas that is trapped at every collision, and then either leaves or takes this step, on 15 sites a nm². It assumes a free way to where the path begins, which may be a ready hole in the layer, so the real chance may be orders of magnitude lower.", "collisions_per_site_and_s_at_10_Pa": [10000.0, 9300.0, 8600.0], "log10_chance_per_collision_if_the_way_in_is_free": {"rev-vdW-DF2": [-15.1, -12.8, -11.2], "r²SCAN+rVV10": [-14.2, -12.1, -10.5], "optB88-vdW": [-14.1, -12.0, -10.4], "RPBE": [-26.3, -22.0, -19.0], "range": [12.2, 10.0, 8.6], "range_without_RPBE": [1.0, 0.8, 0.8]}}}, "in_rev-vdW-DF2": {"apart": {"Si2H6*": "it lies clear of the slab", "H*": "H to 1 Si", "SiH3SiH2*": "Si to 1 Ni and 1 Si; H to 1 Ni"}, "along_the_path": {"before": {"eV_against_the_top_on_the_structures_mesh": -1.64, "parting_Si1–H4_Å": 1.5, "bonded": "it lies clear of the slab"}, "top": {"eV_against_the_top_on_the_structures_mesh": 0.0, "parting_Si1–H4_Å": 3.11, "bonded": "H to 1 Si"}, "after": {"eV_against_the_top_on_the_structures_mesh": -0.9, "parting_Si1–H4_Å": 2.6, "bonded": "Si to 1 Si; H to 1 Ni and 1 Si"}}, "at_the_top": {"bonds_to_the_slab_Å": {"H4–Si(s)": [1.55]}, "own_bonds_Å": {"Si1–H2": 1.51, "Si1–H3": 1.5, "Si1–Si5": 2.35, "Si5–H6": 1.5, "Si5–H7": 1.5, "Si5–H8": 1.5}, "bader_charge_e": -0.67, "bader_charges_e": {"Si1": 1.25, "H2": -0.64, "H3": -0.64, "H4": -0.56, "Si5": 1.88, "H6": -0.65, "H7": -0.65, "H8": -0.64}, "work_function_eV": {"the_layer_alone": 3.99, "with_it": 4.37}, "moment_of_the_cell_μB": 0.7, "wavenumbers_cm-1": "546i 48 54 69 90 109 159 284 397 405 429 557 637 646 837 900 905 924 1825 2064 2095 2107 2122 2143", "to_the_nearest_spectators_Å": ["Si1–H(l) 2.64", "Si1–H(l) 2.70", "H7–H(l) 2.83"], "structure_Å": "Si1 0.00 0.00 3.20; H2 0.96 1.13 3.48; H3 -1.32 0.45 3.78; H4 -1.43 0.48 0.48; Si5 0.55 -1.86 4.52; H6 1.76 -2.62 4.07; H7 -0.61 -2.81 4.48; H8 0.78 -1.50 5.96; Si(s) -0.52 0.00 -0.67; H(l) -0.67 -1.63 1.23; H(l) 1.78 -0.55 1.24; H(l) -0.23 -5.62 4.38"}}, "notes": ["The top's structure and vibrations were found without spin. Its single point has spin, which lowers it by 0.04 eV in rev-vdW-DF2.", "In RPBE the reactant lies above the free molecule at this structure, so barriers and rates from that state mean little there."], "notes_on_the_results": {"doubts": ["Si2H6*, with the layer, moves an atom of the slab by about 1.12 Å, so it doesn't simply lie on the face as that was cut.", "H*, with the layer, moves an atom of the slab by about 1.35 Å, so it doesn't simply lie on the face as that was cut.", "SiH3SiH2*, with the layer, moves an atom of the slab by about 1.15 Å, so it doesn't simply lie on the face as that was cut.", "The top, with the layer, moves an atom of the slab by about 1.11 Å, so it doesn't simply lie on the face as that was cut.", "The top is taken against the reactant's rearranged layer too."]}, "run_times": ["a search for a fragment's layers with the learned potential PET-MAD (196 atoms): 9,263 s on 16 vCPUs (AMD EPYC).", "anneals by molecular dynamics, and relaxations with a learned potential, and not DFT (156 atoms): 119 s on one shared H100.", "relaxations with a learned potential, and not DFT (156 atoms): 1 s on one shared H100.", "rev-vdW-DF2 relaxation of a slab in our DFT code, 5 runs (156 atoms): 111 to 388 s each on 16 vCPUs (AMD EPYC).", "rev-vdW-DF2 single point on a slab in our DFT code, with a search for lower electronic states, 4 runs (156 to 164 atoms): 42 to 682 s each on 16 vCPUs (AMD EPYC).", "a search for a fragment's poses with the learned potential PET-MAD (116 atoms): 408 s on 16 vCPUs (AMD EPYC).", "a search for a step's saddles with the learned potential PET-MAD, 2 runs (116 to 164 atoms): 2,474 to 2,778 s each on 16 vCPUs (AMD EPYC).", "a search for a fragment's poses among spectators with the learned potential PET-MAD (164 atoms): 1,718 s on 16 vCPUs (AMD EPYC).", "rev-vdW-DF2 search for a saddle and its ends in our DFT code, with the learned potential PET-MAD choosing the steps (164 atoms): 2,527 s on 16 vCPUs (Intel Xeon).", "r²SCAN+rVV10 single point on a slab in our DFT code, with a search for lower electronic states (156 atoms): 789 s on 16 vCPUs (Intel Xeon).", "optB88-vdW single point on a slab in our DFT code, with a search for lower electronic states (156 atoms): 112 s on 16 vCPUs (Intel Xeon).", "RPBE single point on a slab in our DFT code, with a search for lower electronic states (156 atoms): 71 s on 16 vCPUs (AMD EPYC).", "r²SCAN+rVV10 single point on a slab in our DFT code, with a search for lower electronic states (164 atoms): 226 s on 32 vCPUs (AMD EPYC).", "optB88-vdW single point on a slab in our DFT code, with a search for lower electronic states (164 atoms): 197 s on 32 vCPUs (AMD EPYC).", "RPBE single point on a slab in our DFT code, with a search for lower electronic states (164 atoms): 200 s on 32 vCPUs (Intel Xeon).", "rev-vdW-DF2 force constants of an adsorbate by finite differences in our DFT code, 2 runs (164 atoms): 400 to 597 s each on 16 vCPUs (AMD EPYC, Intel Xeon)."]}